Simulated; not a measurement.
{"material": "K₀.₅Ag₀.₅TaO₃/PbSnO₃ on K₀.₅Ag₀.₅TaO₃(001)", "family": "junctions of perovskite oxides", "design": {"substrate": "K0.5Ag0.5TaO3", "face": "001", "first": "K0.5Ag0.5TaO3", "second": "PbSnO3"}, "junction": "K₀.₅Ag₀.₅TaO₃/PbSnO₃ on K₀.₅Ag₀.₅TaO₃(001)", "structure": "perovskite", "substrate": "K₀.₅Ag₀.₅TaO₃", "face": "(001)", "method": {"program": "dft", "version": "0.2.0 for most permittivities and relaxations of superlattices", "settings": "PAW at 520 eV. Each layer is relaxed in r²SCAN as a strained bulk crystal. Its band edges are those of a dielectric-dependent hybrid, which is PBE0 with its share of exact exchange set once to the inverse of the layer's electronic permittivity in r²SCAN. r²SCAN adds the shifts from a finer k-mesh and from spin–orbit coupling. The potentials at the atoms of an r²SCAN superlattice line up the two layers, whose middles are held while the interfaces relax, and the barriers are the mean of its two interfaces'."}, "check_against_measurements": {"summary": "The barrier for holes was compared with five measured junctions (Schafranek et al., 2011; Treske et al., 2015; Baniecki et al., 2017; Kim et al., 2019; Hoffmann et al., 2026), which are too few for a verdict. Two of the five are photoemission values that their authors think 0.3 and 0.4 eV too small, and two more junctions were left out since laboratories disagree. Its mean error was 0.58 eV in a value, more than the measured values' mean size of 0.34 eV, and 0.43 eV in a change between two junctions, which beats predicting no change (0.73 eV) only through one of the five. Two barriers calculated as 1.1 eV were measured as 0.16 and 0.30 eV, and one calculated as −0.54 eV as 0.15 eV. HSE06, which hadn't been chosen beforehand, did better on the same five, with 0.37 eV in a value and 0.16 eV in a change. The barrier for electrons did worse than predicting no change, with a mean error of 1.2 eV on six junctions, whose values were derived from valence offsets and gaps, or from tunnelling fits that their authors call underestimates (Kim et al., 2017 and 2019; Cho et al., 2021). Alloys and the gaps are unchecked.", "properties": {"barrier for holes": {"bar": "missed, with too few cases, an error in a change of 0.43 eV, against a bar of 0.35 and 0.73 for predicting no change, and an error in a value of 0.58 eV, against a bar of 0.17", "least_change_taken_as_resolved": "0.75 eV"}}, "failed": {"barrier for electrons": "an error in a change of 0.83 eV, against a bar of 0.13 and 0.27 for predicting no change"}}, "warnings": "An alloy is one small ordered cell, the interfaces are undoped, and the atoms don't vibrate. Whether a layer could be grown, or would relax its strain, separate or take another structure, is untested. Each bulk layer keeps a centre of inversion, so a ferroelectric is calculated unpolarised. The superlattice's free planes can polarise. In five junctions with a titanate, barring their moves in the plane changed the r²SCAN line-up by up to 0.05 eV. Relaxed in the DFT code's r²SCAN, eleven alloys' lattice constants lay from 0.1% below to 0.8% above the interpolated ones, so an alloy's strains can be out by that much. Two B cations in equal amounts are in rock-salt order, whose gap may be far from a random alloy's. The layers share an AO plane at one interface and a BO₂ plane at the other, and the barriers are the mean of the two. Those planes leave no charge even where the cations' valences differ, so any electron gas is left out.", "definitions": "The barrier for electrons is the second layer's conduction edge less the first's, and that for holes is the first's valence edge less the second's. Of the four methods, the last is the result, and the only one that the check against measurements speaks of. The substrate only sets the lattice in the plane. Strain is positive under tension, against a lattice that in an alloy is interpolated linearly between calculated ones.", "barriers_from_the_first_layer_into_the_second_eV": {"r²SCAN": {"electrons": 0.039, "holes": -0.165}, "HSE06": {"electrons": -0.081, "holes": -0.353}, "dielectric-dependent hybrid": {"electrons": -0.143, "holes": -0.351}, "that hybrid with spin–orbit coupling": {"electrons": -0.025, "holes": -0.335}}, "calculated_alignment": "between straddling and staggered, as one barrier is under 0.1 eV", "layers": [{"material": "K₀.₅Ag₀.₅TaO₃", "is_an_ordered_model_of_an_alloy": true, "strains_along_the_cell_vectors_in_the_plane_percent": [0.0, 0.0], "principal_strains_in_the_plane_percent": [0.0, 0.0], "strain_along_the_growth_percent": 0.54, "mean_bonds_A": {"Ta–O": 1.983}, "mean_B_O_B_angles_degrees": {"in the plane": 179.8, "across the plane": 179.8}, "electronic_permittivity_r2scan": 5.31, "share_of_exact_exchange": 0.188, "orbitals_of_the_edges_r2scan": {"valence": {"O 2p": 0.82, "Ag 4d": 0.178}, "conduction": {"Ta 5d": 1.0}}, "gap_eV": {"r²SCAN": 2.558, "HSE06": 3.53, "dielectric-dependent hybrid": 3.735, "that hybrid with spin–orbit coupling": 3.584}, "structure_before_relaxing_A": {"symbols": ["O", "O", "O", "O", "O", "O", "O", "O", "O", "O", "O", "O", "Ta", "Ta", "Ta", "Ta", "K", "Ag", "K", "Ag"], "cell": [[5.598, 0.0, 0.0], [0.0, 5.598, 0.0], [0.0, 0.0, 7.917]], "positions": [[1.25955, 1.53945, -0.197919], [4.05855, 1.25955, 0.197919], [1.53945, 4.33845, -0.197919], [4.33845, 4.05855, 0.197919], [0.279908, 0.0, 1.97925], [2.519092, 2.799, 1.97925], [1.25955, 1.53945, 4.156419], [4.05855, 1.25955, 3.760581], [1.53945, 4.33845, 4.156419], [4.33845, 4.05855, 3.760581], [-0.279908, 0.0, 5.93775], [3.078908, 2.799, 5.93775], [0.0, 0.0, 0.0], [2.799, 2.799, 0.0], [0.0, 0.0, 3.9585], [2.799, 2.799, 3.9585], [2.799, 0.0, 1.97925], [0.0, 2.799, 1.97925], [2.799, 0.0, 5.93775], [0.0, 2.799, 5.93775]]}, "structure_after_relaxing_A": {"symbols": ["O", "O", "O", "O", "O", "O", "O", "O", "O", "O", "O", "O", "Ta", "Ta", "Ta", "Ta", "K", "Ag", "K", "Ag"], "cell": [[5.598, 0.0, 0.0], [0.0, 5.598, 0.0], [0.0, 0.0, 7.959881]], "positions": [[1.400765, 1.398228, 7.957234], [4.196732, 1.397726, -3.3e-05], [1.401268, 4.200274, 7.959914], [4.197235, 4.199772, 0.002647], [0.00146, 0.002152, 1.98997], [2.796919, 2.797313, 1.98997], [1.400765, 1.398228, 3.982587], [4.196732, 1.397726, 3.979973], [1.401268, 4.200274, 3.979908], [4.197235, 4.199772, 3.977294], [5.59654, -0.002152, 5.969911], [2.801081, 2.800687, 5.969911], [-0.0, -0.0, -0.0], [2.799, 2.799, 0.0], [-0.0, -0.0, 3.979941], [2.799, 2.799, 3.979941], [2.79897, -4.2e-05, 1.98997], [1.6e-05, 2.798903, 1.98997], [2.79903, 4.2e-05, 5.969911], [-1.6e-05, 2.799097, 5.969911]]}}, {"material": "PbSnO₃", "is_an_ordered_model_of_an_alloy": false, "strains_along_the_cell_vectors_in_the_plane_percent": [-2.8, -2.8], "principal_strains_in_the_plane_percent": [-2.8, -2.8], "strain_along_the_growth_percent": 3.27, "mean_bonds_A": {"Sn–O": 2.053}, "mean_B_O_B_angles_degrees": {"in the plane": 155.7, "across the plane": 169.6}, "electronic_permittivity_r2scan": 5.58, "share_of_exact_exchange": 0.179, "orbitals_of_the_edges_r2scan": {"valence": {"O 2p": 0.743, "Pb 6s": 0.235, "Pb 6p": 0.011}, "conduction": {"O 2s": 0.137, "O 2p": 0.238, "Sn 5s": 0.583, "Pb 6s": 0.04}}, "gap_eV": {"r²SCAN": 2.432, "HSE06": 3.096, "dielectric-dependent hybrid": 3.241, "that hybrid with spin–orbit coupling": 3.224}, "structure_before_relaxing_A": {"symbols": ["O", "O", "O", "O", "O", "O", "O", "O", "O", "O", "O", "O", "Sn", "Sn", "Sn", "Sn", "Pb", "Pb", "Pb", "Pb"], "cell": [[5.598, 0.0, 0.0], [0.0, 5.598, 0.0], [0.0, 0.0, 8.283736]], "positions": [[1.25955, 1.53945, -0.207105], [4.05855, 1.25955, 0.207105], [1.53945, 4.33845, -0.207105], [4.33845, 4.05855, 0.207105], [0.279884, 0.0, 2.070934], [2.519116, 2.799, 2.070934], [1.53945, 1.25955, 4.348973], [4.33845, 1.53945, 3.934763], [1.25955, 4.05855, 4.348973], [4.05855, 4.33845, 3.934763], [-0.279884, 0.0, 6.212802], [3.078884, 2.799, 6.212802], [0.0, 0.0, 0.0], [2.799, 2.799, 0.0], [0.0, 0.0, 4.141868], [2.799, 2.799, 4.141868], [2.799, 0.0, 2.070934], [0.0, 2.799, 2.070934], [2.799, 0.0, 6.212802], [0.0, 2.799, 6.212802]]}, "structure_after_relaxing_A": {"symbols": ["O", "O", "O", "O", "O", "O", "O", "O", "O", "O", "O", "O", "Sn", "Sn", "Sn", "Sn", "Pb", "Pb", "Pb", "Pb"], "cell": [[5.598, 0.0, 0.0], [0.0, 5.598, 0.0], [0.0, -0.064099, 8.410083]], "positions": [[1.103942, 1.629688, 8.327264], [3.902942, 1.105213, 0.082819], [1.695058, 4.428688, 8.327264], [4.494058, 3.904213, 0.082819], [0.192025, -0.016025, 2.102521], [2.606975, 2.782975, 2.102521], [1.695058, 1.073163, 4.28786], [4.494058, 1.661738, 4.122223], [1.103942, 3.872163, 4.28786], [3.902942, 4.460738, 4.122223], [5.405975, -0.048074, 6.307562], [2.991025, 2.750926, 6.307562], [0.0, -0.0, -0.0], [2.799, 2.799, -0.0], [0.0, -0.032049, 4.205041], [2.799, 2.766951, 4.205041], [2.740103, -0.016025, 2.102521], [0.058897, 2.782975, 2.102521], [2.857897, -0.048074, 6.307562], [-0.058897, 2.750926, 6.307562]]}}], "superlattice": {"thicknesses_A": {"K₀.₅Ag₀.₅TaO₃": 21.9, "PbSnO₃": 27.3}, "atoms_held": [1, 3, 6, 8, 11, 14, 17, 20, 23, 26, 29, 31, 34, 36, 39, 42, 45, 48, 51, 53, 56, 59, 63, 66, 70, 73, 76, 79, 82, 85, 89, 92, 95, 98, 102, 105, 108, 111, 115, 118], "structure_before_relaxing_A": {"symbols": ["O", "O", "O", "O", "O", "O", "O", "O", "O", "O", "O", "O", "O", "O", "O", "O", "O", "O", "O", "O", "O", "O", "O", "O", "O", "O", "O", "O", "O", "O", "O", "O", "O", "Ta", "Ta", "Ta", "Ta", "Ta", "Ta", "Ta", "Ta", "Ta", "Ta", "Ta", "K", "K", "K", "Ag", "Ag", "Ag", "K", "K", "Ag", "Ag", "Ag", "O", "O", "O", "O", "O", "O", "O", "O", "O", "O", "O", "O", "O", "O", "O", "O", "O", "O", "O", "O", "O", "O", "O", "O", "O", "O", "O", "O", "O", "O", "O", "O", "O", "O", "O", "O", "O", "O", "O", "Sn", "Sn", "Sn", "Sn", "Sn", "Sn", "Sn", "Sn", "Sn", "Sn", "Sn", "Sn", "Sn", "Pb", "Pb", "Pb", "Pb", "Pb", "Pb", "Pb", "Pb", "Pb", "Pb", "Pb", "Pb", "Pb"], "cell": [[5.598, 0.0, 0.0], [0.0, 5.598, 0.0], [0.0, -0.208322, 49.222442]], "positions": [[1.400765, 1.189906, 49.219795], [1.400765, 1.398228, 7.957234], [1.400765, 1.398228, 15.917115], [4.196732, 1.397726, 7.959848], [4.196732, 1.397726, 15.919729], [1.401268, 4.200274, 3.3e-05], [1.401268, 4.200274, 7.959914], [1.401268, 4.200274, 15.919795], [4.197235, 4.199772, 7.962528], [4.197235, 4.199772, 15.922409], [0.00146, 0.002152, 1.98997], [0.00146, 0.002152, 9.949851], [0.00146, 0.002152, 17.909732], [2.796919, 2.797313, 1.98997], [2.796919, 2.797313, 9.949851], [2.796919, 2.797313, 17.909732], [1.400765, 1.398228, 3.982587], [1.400765, 1.398228, 11.942468], [1.400765, 1.398228, 19.902349], [4.196732, 1.397726, 3.979973], [4.196732, 1.397726, 11.939854], [4.196732, 1.397726, 19.899735], [1.401268, 4.200274, 3.979908], [1.401268, 4.200274, 11.939789], [1.401268, 4.200274, 19.89967], [4.197235, 4.199772, 3.977294], [4.197235, 4.199772, 11.937175], [4.197235, 4.199772, 19.897056], [5.59654, -0.002152, 5.969911], [5.59654, -0.002152, 13.929792], [2.801081, 2.800687, 5.969911], [2.801081, 2.800687, 13.929792], [2.801081, 2.800687, 21.889673], [-0.0, -0.0, -0.0], [-0.0, -0.0, 7.959881], [-0.0, -0.0, 15.919762], [2.799, 2.799, 7.959881], [2.799, 2.799, 15.919762], [-0.0, -0.0, 3.979941], [-0.0, -0.0, 11.939822], [-0.0, -0.0, 19.899703], [2.799, 2.799, 3.979941], [2.799, 2.799, 11.939822], [2.799, 2.799, 19.899703], [2.79897, -4.2e-05, 1.98997], [2.79897, -4.2e-05, 9.949851], [2.79897, -4.2e-05, 17.909732], [1.6e-05, 2.798903, 1.98997], [1.6e-05, 2.798903, 9.949851], [1.6e-05, 2.798903, 17.909732], [2.79903, 4.2e-05, 5.969911], [2.79903, 4.2e-05, 13.929792], [5.597984, 2.799097, 5.969911], [5.597984, 2.799097, 13.929792], [5.597984, 2.799097, 21.889673], [1.103942, 1.677762, 23.909375], [1.103942, 1.613663, 32.319458], [1.103942, 1.549564, 40.729541], [3.902942, 1.089188, 24.075013], [3.902942, 1.025089, 32.485096], [3.902942, 0.96099, 40.895179], [3.902942, 1.105213, 0.082819], [1.695058, 4.476762, 23.909375], [1.695058, 4.412663, 32.319458], [1.695058, 4.348564, 40.729541], [4.494058, 3.888188, 24.075013], [4.494058, 3.824089, 32.485096], [4.494058, 3.75999, 40.895179], [4.494058, 3.904213, 0.082819], [0.192025, -0.03205, 26.094715], [0.192025, -0.096149, 34.504798], [0.192025, -0.160248, 42.914881], [2.606975, 2.76695, 26.094715], [2.606975, 2.702851, 34.504798], [2.606975, 2.638752, 42.914881], [1.695058, 1.057138, 28.280054], [1.695058, 0.993039, 36.690137], [1.695058, 0.92894, 45.10022], [4.494058, 1.645713, 28.114417], [4.494058, 1.581614, 36.5245], [4.494058, 1.517515, 44.934583], [1.103942, 3.856138, 28.280054], [1.103942, 3.792039, 36.690137], [1.103942, 3.72794, 45.10022], [3.902942, 4.444713, 28.114417], [3.902942, 4.380614, 36.5245], [3.902942, 4.316515, 44.934583], [5.405975, 0.0, 21.889673], [5.405975, -0.064099, 30.299756], [5.405975, -0.128198, 38.709839], [5.405975, -0.192297, 47.119922], [2.991025, 2.734901, 30.299756], [2.991025, 2.670802, 38.709839], [2.991025, 2.606703, 47.119922], [-0.0, -0.016025, 23.992194], [-0.0, -0.080124, 32.402277], [-0.0, -0.144223, 40.81236], [2.799, 2.782975, 23.992194], [2.799, 2.718876, 32.402277], [2.799, 2.654777, 40.81236], [2.799, 2.799, 0.0], [-0.0, -0.048074, 28.197235], [-0.0, -0.112173, 36.607318], [-0.0, -0.176272, 45.017401], [2.799, 2.750926, 28.197235], [2.799, 2.686827, 36.607318], [2.799, 2.622728, 45.017401], [2.740103, -0.03205, 26.094715], [2.740103, -0.096149, 34.504798], [2.740103, -0.160248, 42.914881], [0.058897, 2.76695, 26.094715], [0.058897, 2.702851, 34.504798], [0.058897, 2.638752, 42.914881], [2.857897, 0.0, 21.889673], [2.857897, -0.064099, 30.299756], [2.857897, -0.128198, 38.709839], [2.857897, -0.192297, 47.119922], [5.539103, 2.734901, 30.299756], [5.539103, 2.670802, 38.709839], [5.539103, 2.606703, 47.119922]]}, "structure_after_relaxing_A": {"symbols": ["O", "O", "O", "O", "O", "O", "O", "O", "O", "O", "O", "O", "O", "O", "O", "O", "O", "O", "O", "O", "O", "O", "O", "O", "O", "O", "O", "O", "O", "O", "O", "O", "O", "Ta", "Ta", "Ta", "Ta", "Ta", "Ta", "Ta", "Ta", "Ta", "Ta", "Ta", "K", "K", "K", "Ag", "Ag", "Ag", "K", "K", "Ag", "Ag", "Ag", "O", "O", "O", "O", "O", "O", "O", "O", "O", "O", "O", "O", "O", "O", "O", "O", "O", "O", "O", "O", "O", "O", "O", "O", "O", "O", "O", "O", "O", "O", "O", "O", "O", "O", "O", "O", "O", "O", "O", "Sn", "Sn", "Sn", "Sn", "Sn", "Sn", "Sn", "Sn", "Sn", "Sn", "Sn", "Sn", "Sn", "Pb", "Pb", "Pb", "Pb", "Pb", "Pb", "Pb", "Pb", "Pb", "Pb", "Pb", "Pb", "Pb"], "cell": [[5.598, 0.0, 0.0], [0.0, 5.598, 0.0], [0.0, -0.208322, 49.222442]], "positions": [[1.249076, 1.310698, 49.028673], [1.400765, 1.398228, 7.957234], [1.398317, 1.39454, 15.871806], [4.196732, 1.397726, 7.959848], [4.190666, 1.398307, 15.923996], [1.581427, 4.403789, -0.14167], [1.401268, 4.200274, 7.959914], [1.394412, 4.200184, 15.921007], [4.197235, 4.199772, 7.962528], [4.193589, 4.197281, 15.967507], [0.066632, 0.088364, 1.967137], [0.00146, 0.002152, 9.949851], [0.044877, 0.077672, 17.915199], [2.705546, 2.758384, 2.018377], [2.796919, 2.797313, 9.949851], [2.703781, 2.74364, 17.914263], [1.398774, 1.403511, 4.046041], [1.400765, 1.398228, 11.942468], [1.327082, 1.451493, 20.03618], [4.201258, 1.397344, 3.974801], [4.196732, 1.397726, 11.939854], [4.101934, 1.30093, 19.905051], [1.406963, 4.21919, 3.989145], [1.401268, 4.200274, 11.939789], [1.475031, 4.271909, 19.911289], [4.211955, 4.205642, 3.926369], [4.197235, 4.199772, 11.937175], [4.26918, 4.109011, 19.729256], [5.580893, -0.015847, 5.97069], [5.59654, -0.002152, 13.929792], [2.823938, 2.816595, 5.97058], [2.801081, 2.800687, 13.929792], [2.95616, 2.919854, 21.878889], [0.027275, 0.00492, 0.025078], [0.0, 0.0, 7.959881], [0.003552, 0.00132, 15.921323], [2.799, 2.799, 7.959881], [2.793478, 2.791227, 15.921392], [0.016631, 0.007989, 4.001073], [0.0, 0.0, 11.939822], [-0.015641, -0.005668, 19.906038], [2.807029, 2.799277, 3.959617], [2.799, 2.799, 11.939822], [2.800861, 2.806677, 19.905117], [2.825127, -0.008229, 1.994102], [2.79897, -4.2e-05, 9.949851], [2.796365, -0.006649, 17.897618], [0.024472, 2.802763, 1.997147], [1.6e-05, 2.798903, 9.949851], [0.007866, 2.788179, 17.903569], [2.804448, 0.001929, 5.971493], [2.79903, 4.2e-05, 13.929792], [5.595008, 2.807025, 5.970145], [5.597984, 2.799097, 13.929792], [5.557576, 2.830697, 21.978472], [1.097749, 1.6711, 23.717283], [1.103942, 1.613663, 32.319458], [1.102886, 1.547568, 40.705396], [3.861731, 1.07083, 23.99543], [3.902942, 1.025089, 32.485096], [3.895392, 0.953023, 40.874296], [4.072289, 1.186136, -0.119358], [1.702433, 4.509073, 23.97841], [1.695058, 4.412663, 32.319458], [1.690486, 4.343899, 40.770464], [4.434339, 3.931728, 24.203238], [4.494058, 3.824089, 32.485096], [4.487933, 3.761632, 40.911125], [4.463494, 4.006673, 0.086414], [0.177319, 0.14209, 26.073434], [0.192025, -0.096149, 34.504798], [0.176787, -0.038748, 42.921346], [2.597192, 2.607315, 26.074232], [2.606975, 2.702851, 34.504798], [2.628768, 2.514535, 42.920344], [1.691205, 1.058855, 28.339022], [1.695058, 0.993039, 36.690137], [1.706245, 0.924676, 45.153727], [4.499658, 1.653136, 28.145242], [4.494058, 1.581614, 36.5245], [4.514343, 1.522501, 45.008612], [1.105011, 3.857864, 28.203876], [1.103942, 3.792039, 36.690137], [1.10542, 3.714231, 45.04734], [3.918417, 4.429407, 28.06679], [3.902942, 4.380614, 36.5245], [3.914208, 4.316375, 44.892897], [5.441096, -0.177901, 21.878485], [5.419686, -0.151973, 30.293197], [5.405975, -0.128198, 38.709839], [5.478123, -0.330067, 47.13486], [2.984329, 2.819932, 30.292651], [2.991025, 2.670802, 38.709839], [3.00017, 2.752135, 47.105686], [-0.021558, -0.018457, 23.968299], [0.0, -0.080124, 32.402277], [-0.002308, -0.146445, 40.815427], [2.785343, 2.791314, 23.968564], [2.799, 2.718876, 32.402277], [2.797517, 2.653049, 40.813388], [2.822187, 2.796982, -0.014246], [0.003114, -0.043001, 28.183662], [0.0, -0.112173, 36.607318], [0.009251, -0.181514, 45.031016], [2.795691, 2.744613, 28.183911], [2.799, 2.686827, 36.607318], [2.810974, 2.621543, 45.019003], [2.757855, 0.000382, 26.06604], [2.740103, -0.096149, 34.504798], [2.746743, -0.118716, 42.902448], [0.041254, 2.718551, 26.100096], [0.058897, 2.702851, 34.504798], [0.056378, 2.587575, 42.931602], [2.774032, 0.007714, 22.027528], [2.858797, -0.103139, 30.302225], [2.857897, -0.128198, 38.709839], [2.849489, -0.238959, 47.121559], [5.543935, 2.777315, 30.284422], [5.539103, 2.670802, 38.709839], [5.559101, 2.652849, 47.116554]]}}, "run_times": ["r²SCAN relaxation of a strained layer in the DFT code, 4 runs (20 atoms): 35 to 53 s each on 16 vCPUs (AMD EPYC, Intel Xeon).", "r²SCAN bands and permittivity of a strained layer in the DFT code, 2 runs (20 atoms): 131 to 146 s each on 16 vCPUs (Intel Xeon).", "r²SCAN, HSE06, dielectric-dependent hybrid and spin–orbit levels of a strained layer in the DFT code, 2 runs (20 atoms): 121 to 196 s each on 16 vCPUs (AMD EPYC, Intel Xeon).", "r²SCAN relaxation of the superlattice (120 atoms): 319 s on 16 vCPUs (Intel Xeon)."]}